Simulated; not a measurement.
{"conductor": "Al2Sc (C15)", "space_group": "Fd-3m (227)", "shape": "a free-standing (100) film with both faces ending in Al", "atoms_in_the_bare_cut's_repeat": "Al8Sc3", "nominal_thickness_nm_at_r²SCAN's_lattice": 0.69, "series": ["The (100) films of Al2Sc (C15) with both faces ending in Al", "Conductors' bare films of about 0.7 nm in thickness"], "about": "The ballistic conductance counts the channels that are open along the current, with the atoms at rest. It's the most that this perfect periodic structure could pass, with ideal contacts, and isn't a resistivity: a real line conducts far less once it's longer than a mean free path, and roughness can scatter its surface's states most.", "method": "Plane-wave PAW DFT in VASP, in r²SCAN, PBEsol and RPBE, at 450 eV, with the datasets Al and Sc_sv, about 15 Å of vacuum and no dipole correction. The structure is r²SCAN's, and in PBEsol and RPBE it's scaled evenly to that method's own bulk volume, without being relaxed again. The self-consistent run, which gives the work function, has a Gaussian smearing of 0.06 eV, and k-points that span 60 Å or more. In its fixed potential we took the bands and their slopes at 405 k-points in r²SCAN, on a mesh that is 3 times as fine near the Fermi level. Our own script then continued each level linearly across its cell of that mesh, found the chemical potential at 300 K, and averaged the number of open channels over the electrons' energies. The bulk's values are calculated likewise, along the same direction. The nominal thickness is that of a layer that holds the conductor's atoms at the bulk's mean volume for an atom. The excess energy is at 0 K, over as much of the bulk crystal as its atoms make, with the rest as Al metal. That is a lower bound, as the conductor may form a richer compound before it can stand beside that element. 1 fΩ m² is 10⁻¹⁵ Ω m², and one quantum is 77.5 µS.", "structure_found_by": "It's a flat cut through the crystal. It keeps r²SCAN's bulk lattice along its plane, in the shortest repeat. PBEsol relaxed all its atoms, both as cut and from a shaken start with no symmetry. The shaken one ended no lower, to within 5 meV, so r²SCAN then relaxed the other. Longer repeats and other packings weren't searched, so it needn't be the lowest form, and a real film might reconstruct or break up. r²SCAN's relaxation has 0.1 eV of smearing, and k-points that span 40 Å or more. With those it also tried a start with parallel moments and one with mixed signs. The cell is 0.032 eV lower with moments, so it was relaxed again with them, and the other methods start from those. Each method's final run also started from larger moments, whose state is taken, with no further relaxation, if it's over 3 meV lower. Another magnetic order may be lower still.", "tests": "Our sums gave free electrons' exact conductance within 1% in one, two and three dimensions, but they can miscount at a node or a small gap, usually upwards, unless the mesh there is very fine. Several metals' bulk conductances are within about 1% of those that a second code, our DFT code, gave by another method, and CoSi's and CuAl2's within 3%. A finer mesh moved most tested bulks' by at most about 1%. In seven films, of Cu, Ru, Mo, NiAl, MoP, CoSi and NbAs, a cutoff of 600 eV, 5 Å more vacuum, denser k-points or a finer mesh for the bands moved r²SCAN's conductance by at most 1.1%, its excess energy by 0.4% and its work function by 0.03 eV (0.7%). ", "lab_check": "The conductance hasn't been checked against measurements. The work functions missed our check, on 24 clean faces of ten elements, in films of 1.5 nm or more, against Derry, Kern and Worth's recommended values (as arXiv:1902.07811 quotes them). On average r²SCAN's were 0.28 eV (5.9%) off, PBEsol's 0.20 eV (4.2%) and RPBE's 0.41 eV (8.7%), mostly too low, where our mark was 5%. Their changes between faces were 38 to 43% off, against a mark of 35%, though about 89% had the right sign.", "doubts": ["Some of these results are doubtful; see the notes after them."], "results": {"r²SCAN": {"ballistic_conductance_along": {"[011]": {"in_quanta_of_2e2_over_h_per_nm_of_width": 3.3, "per_area_of_the_cross_section_per_fOhm_m2": 0.369, "the_bulk's_per_fOhm_m2": 0.544, "over_the_bulk's": 0.678, "quanta_with_the_chemical_potential_shifted_by_eV": {"-0.2": 3.83, "-0.1": 4.27, "+0.1": 2.42, "+0.2": 2.42}, "percent_in_the_up_spin": 49, "conductivity_over_the_bulk's_if_all_states_had_one_lifetime": 0.524}, "[01-1]": {"in_quanta_of_2e2_over_h_per_nm_of_width": 3.3, "per_area_of_the_cross_section_per_fOhm_m2": 0.369, "the_bulk's_per_fOhm_m2": 0.544, "over_the_bulk's": 0.678, "quanta_with_the_chemical_potential_shifted_by_eV": {"-0.2": 3.83, "-0.1": 4.27, "+0.1": 2.42, "+0.2": 2.42}, "percent_in_the_up_spin": 49, "conductivity_over_the_bulk's_if_all_states_had_one_lifetime": 0.524}}, "density_of_states_at_the_chemical_potential_per_eV_and_atom_of_the_conductor": 0.615, "the_bulk's_density_of_states": 0.564, "work_function_eV": 4.35, "excess_energy_eV_per_atom": 0.456, "excess_energy_per_nominal_surface_J_m2": 1.41, "moments_in_the_atoms'_spheres_muB": {"least": 0.0, "most": 0.28, "sum": 0.74}}, "PBEsol": {"lengths_scaled_by": 0.9965, "ballistic_conductance_along": {"[011]": {"in_quanta_of_2e2_over_h_per_nm_of_width": 4.04, "per_area_of_the_cross_section_per_fOhm_m2": 0.454, "the_bulk's_per_fOhm_m2": 0.545, "over_the_bulk's": 0.833, "quanta_with_the_chemical_potential_shifted_by_eV": {"-0.2": 3.96, "-0.1": 3.18, "+0.1": 3.72, "+0.2": 2.39}, "conductivity_over_the_bulk's_if_all_states_had_one_lifetime": 0.58}, "[01-1]": {"in_quanta_of_2e2_over_h_per_nm_of_width": 4.04, "per_area_of_the_cross_section_per_fOhm_m2": 0.454, "the_bulk's_per_fOhm_m2": 0.545, "over_the_bulk's": 0.833, "quanta_with_the_chemical_potential_shifted_by_eV": {"-0.2": 3.96, "-0.1": 3.18, "+0.1": 3.72, "+0.2": 2.39}, "conductivity_over_the_bulk's_if_all_states_had_one_lifetime": 0.58}}, "density_of_states_at_the_chemical_potential_per_eV_and_atom_of_the_conductor": 1.18, "the_bulk's_density_of_states": 0.627, "work_function_eV": 4.28, "excess_energy_eV_per_atom": 0.48, "excess_energy_per_nominal_surface_J_m2": 1.49, "moments_in_the_atoms'_spheres_muB": "none"}, "RPBE": {"lengths_scaled_by": 1.0119, "ballistic_conductance_along": {"[011]": {"in_quanta_of_2e2_over_h_per_nm_of_width": 3.17, "per_area_of_the_cross_section_per_fOhm_m2": 0.351, "the_bulk's_per_fOhm_m2": 0.533, "over_the_bulk's": 0.658, "quanta_with_the_chemical_potential_shifted_by_eV": {"-0.2": 4.1, "-0.1": 3.79, "+0.1": 3.23, "+0.2": 3.0}, "percent_in_the_up_spin": 55, "conductivity_over_the_bulk's_if_all_states_had_one_lifetime": 0.49}, "[01-1]": {"in_quanta_of_2e2_over_h_per_nm_of_width": 3.17, "per_area_of_the_cross_section_per_fOhm_m2": 0.351, "the_bulk's_per_fOhm_m2": 0.533, "over_the_bulk's": 0.658, "quanta_with_the_chemical_potential_shifted_by_eV": {"-0.2": 4.1, "-0.1": 3.79, "+0.1": 3.23, "+0.2": 3.0}, "percent_in_the_up_spin": 55, "conductivity_over_the_bulk's_if_all_states_had_one_lifetime": 0.49}}, "density_of_states_at_the_chemical_potential_per_eV_and_atom_of_the_conductor": 0.785, "the_bulk's_density_of_states": 0.631, "work_function_eV": 4.16, "excess_energy_eV_per_atom": 0.401, "excess_energy_per_nominal_surface_J_m2": 1.21, "moments_in_the_atoms'_spheres_muB": {"least": 0.0, "most": 0.19, "sum": 0.49}}}, "agreement_on_the_conductance_per_area": {"[011]": {"range_across_methods_as_percent_of_their_mean": 26, "it_is": "below the bulk's in every method"}, "[01-1]": {"range_across_methods_as_percent_of_their_mean": 26, "it_is": "below the bulk's in every method"}}, "inside_the_film": {"about": "In r²SCAN.", "layers": 7, "spacings_of_the_top_layers_in_the_bulk_and_here_A": [[0.945, 0.939], [0.945, 0.952], [0.945, 0.948]]}, "structure_in_r²SCAN": {"repeat_A": [[5.3436, 0.0, 0.0], [0.0, 5.3436, 0.0]], "currents'_directions": {"[011]": [1.0, 0.0, 0.0], "[01-1]": [0.0, 1.0, 0.0]}, "atoms_A": [["Al", 8.015, 4.049, 7.511], ["Al", 8.015, 1.294, 7.511], ["Sc", 10.687, 0.0, 8.45], ["Al", 6.684, 2.672, 9.402], ["Al", 9.346, 2.672, 9.402], ["Sc", 8.015, 0.0, 10.35], ["Al", 10.687, 1.331, 11.298], ["Al", 10.687, 4.013, 11.298], ["Sc", 8.015, 2.672, 12.25], ["Al", 9.31, 0.0, 13.189], ["Al", 6.721, 0.0, 13.189]], "their_moments_muB": [0.01, 0.01, 0.26, 0.0, 0.0, 0.13, 0.0, 0.0, 0.26, 0.01, 0.01]}, "notes_on_the_results": {"doubts": ["The density hadn't fully settled in the relaxation's last step, so the structure and the moments that are listed with it are less sure.", "It has moments in r²SCAN, unlike the bulk in these runs. r²SCAN tends to overestimate a metal's moments, so they may be too large or spurious.", "The methods differ by over half on the largest moment, which is part of their spread."]}, "run_times": ["r²SCAN relaxation of a bulk crystal, in VASP, 4 runs (1 to 6 atoms): 12 to 64 s each on 16 vCPUs (AMD EPYC, Intel Xeon).", "r²SCAN bands of a bulk crystal, in VASP (6 atoms): 195 s on 32 vCPUs (AMD EPYC).", "PBEsol relaxation of a bulk crystal, in VASP, 4 runs (1 to 6 atoms): 6 to 39 s each on 16 vCPUs (AMD EPYC, Intel Xeon).", "PBEsol bands of a bulk crystal, in VASP (6 atoms): 81 s on 32 vCPUs (AMD EPYC).", "RPBE relaxation of a bulk crystal, in VASP, 4 runs (1 to 6 atoms): 6 to 61 s each on 16 vCPUs (AMD EPYC, Intel Xeon).", "RPBE bands of a bulk crystal, in VASP (6 atoms): 93 s on 32 vCPUs (AMD EPYC).", "PBEsol relaxation of a film, in VASP, 2 runs (11 atoms): 50 to 314 s each on 16 vCPUs (AMD EPYC, Intel Xeon).", "r²SCAN relaxation of a film, in VASP, 2 runs (11 atoms): 234 to 519 s each on 16 vCPUs (AMD EPYC, Intel Xeon).", "r²SCAN single point of a film, in VASP, 3 runs (11 atoms): 356 to 660 s each on 16 vCPUs (AMD EPYC).", "r²SCAN bands of a film, in VASP (11 atoms): 7,968 s on 16 vCPUs (AMD EPYC).", "r²SCAN single point of a bulk crystal, in VASP, 2 runs (1 to 6 atoms): 20 to 249 s each on 16 vCPUs (AMD EPYC).", "PBEsol bands of a film, in VASP (11 atoms): 3,117 s on 16 vCPUs (AMD EPYC).", "PBEsol single point of a film, in VASP (11 atoms): 238 s on 16 vCPUs (Intel Xeon).", "PBEsol single point of a bulk crystal, in VASP, 2 runs (1 to 6 atoms): 5 to 67 s each on 16 vCPUs (AMD EPYC).", "RPBE bands of a film, in VASP (11 atoms): 3,391 s on 16 vCPUs (AMD EPYC).", "RPBE single point of a film, in VASP (11 atoms): 361 s on 16 vCPUs (AMD EPYC).", "RPBE single point of a bulk crystal, in VASP, 2 runs (1 to 6 atoms): 37 to 66 s each on 16 vCPUs (AMD EPYC)."]}